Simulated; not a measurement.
{"formula": "SbPS4", "space_group": "P-1", "property": "doping limits", "method": {"name": "r²SCAN+rVV10 supercells of the charged native defects, at one k-point, corrected for their size, and set against HSE06's band edges", "program": "VASP 6.6.1, with our DFT code for the band edges and the permittivity, and pydefect 0.10.1 for the correction", "known_error": "Where two crystals' limits differed by 0.75 eV or more, the one with the lower value had reached the higher measured carrier density in 26 of 26 p-type pairs, mostly against three oxides, and 36 of 47 n-type ones, and in wide gaps the limits can be too hopeful by 0.7 eV or more."}, "notes": ["A limit is the Fermi level at which the first of these native defects costs nothing, and says nothing of whether a dopant dissolves or is shallow.", "The remaining notes are on the crystal's structure and ground state.", "The gap in r²SCAN+rVV10 is typically 20 to 30% too narrow, by our tests."], "caution": "Some of these results are doubtful; see the notes after them.", "values": {"host_band_gap_eV": 2.75, "p_type_limit_above_valence_band_eV": 0.47, "n_type_limit_below_conduction_band_eV": 0.58, "growth_for_these_limits": "the best for each doping"}, "structure": {"cell": {"a": 6.322, "b": 13.014, "c": 22.477, "alpha": 89.91, "beta": 90.07, "gamma": 93.39}, "sites": [["Sb", "2i", 0.085, 0.4965, 0.3203], ["Sb", "2i", 0.1194, 0.773, 0.0878], ["Sb", "2i", 0.1436, 0.9837, 0.342], ["Sb", "2i", 0.3522, 0.9945, 0.8212], ["Sb", "2i", 0.385, 0.2706, 0.5869], ["Sb", "2i", 0.4142, 0.4834, 0.8418], ["P", "2i", 0.066, 0.4323, 0.1751], ["P", "2i", 0.114, 0.7965, 0.4467], ["P", "2i", 0.1411, 0.023, 0.1287], ["P", "2i", 0.3572, 0.9337, 0.6752], ["P", "2i", 0.3999, 0.2946, 0.9451], ["P", "2i", 0.4267, 0.5197, 0.6295], ["S", "2i", 0.0066, 0.5787, 0.1997], ["S", "2i", 0.0317, 0.76, 0.3612], ["S", "2i", 0.0502, 0.9126, 0.1895], ["S", "2i", 0.1194, 0.9032, 0.8997], ["S", "2i", 0.1548, 0.1983, 0.5022], ["S", "2i", 0.1578, 0.9253, 0.6037], ["S", "2i", 0.189, 0.1911, 0.9845], ["S", "2i", 0.2133, 0.6468, 0.8476], ["S", "2i", 0.2424, 0.6308, 0.6615], ["S", "2i", 0.1953, 0.8671, 0.7469], ["S", "2i", 0.2645, 0.4458, 0.5601], ["S", "2i", 0.2671, 0.4364, 0.943], ["S", "2i", 0.211, 0.3665, 0.2474], ["S", "2i", 0.282, 0.938, 0.4431], ["S", "2i", 0.2838, 0.9471, 0.0599], ["S", "2i", 0.2626, 0.424, 0.1036], ["S", "2i", 0.301, 0.6949, 0.4873], ["S", "2i", 0.2962, 0.4068, 0.3998], ["S", "2i", 0.3539, 0.1345, 0.1595], ["S", "2i", 0.3331, 0.7017, 0.0025], ["S", "2i", 0.3852, 0.1469, 0.348], ["S", "2i", 0.4526, 0.0795, 0.7004], ["S", "2i", 0.4726, 0.2599, 0.8594], ["S", "2i", 0.4906, 0.409, 0.6901]], "relaxed_in": "r²SCAN+rVV10", "starting_structure": "a measured one from the Crystallography Open Database"}, "ground_state": {"method": "r²SCAN+rVV10", "program": "our DFT code", "energy_above_hull_meV_per_atom": 0, "magnetic_order": "none"}, "notes_on_the_results": {"notes": ["The limits are from vacancies of Sb, P and S; the vacancy of a whole PS₄ ion; interstitial Sb, P and S; the antisites S on Sb, S on P, P on Sb, Sb on S, Sb on P and P on S. Of the sites of Sb, P and S, only three each were calculated. Net charges are in brackets, with any spin. With its electrons paired, each is taken at its usual charges. Unpaired electrons are tried where one of those states has a level for them. A listed state needn't be the defect's stable one anywhere in the gap, and at a high charge may include carriers that the host traps beside it. No molecular ion was calculated as an interstitial. The supercell has 144 atoms, and its images lie 12.6 Å apart. There, at one mean-value k-point, away from Γ, VASP relaxed 63 defect structures with PBEsol, and then, with r²SCAN+rVV10, each defect's best at each charge that it held. A relaxation stops, often at its first step in the second functional, once it is predicted to gain under 4 meV more in the first or 8 meV in the second, and that gain is counted. One that runs out of steps may have up to 50 meV left. The size correction (after Kumagai and Oba) uses a static permittivity of 7 to 22 by axis.", "Aligned by the mean electrostatic potential, HSE06's valence-band top lies 0.31 eV below r²SCAN+rVV10's, and its conduction-band bottom 0.25 eV above r²SCAN+rVV10's, whose gap is 2.19 eV with the supercell's settings. These values leave out spin–orbit coupling, which narrows the ground state's gap by 0.04 eV. The chemical potentials are bounded by the crystal's competing phases, calculated in our DFT code with r²SCAN+rVV10 at 0 K. Any lower form of its own formula is ignored.", "p-type limit: 0.47 eV, counted from the valence-band top into the gap. With the Fermi level there, interstitial Sb (3+) costs nothing. This is in the growth that favours p-type doping most, with chemical potentials, counted from the elements at 0 K, of −1.12 eV for Sb, −0.78 eV for P and 0.00 eV for S, in equilibrium with elemental S and solid P₂S₇ from the Materials Project.", "In that growth, with the Fermi level at the valence-band top, the formation energies, in the order in which the donors would pin it, are −1.40 eV for interstitial Sb (3+), −0.35 eV for interstitial P (3+), 0.11 eV for interstitial Sb (2+, spin 1/2), 0.17 eV for the S vacancy (2+), 0.25 eV for interstitial P (2+, spin 1/2), 0.41 eV for the PS₄ vacancy (3+), 0.30 eV for S on Sb (+), 1.82 eV for the PS₄ vacancy (2+, spin 1/2), 1.17 eV for the S vacancy (+, spin 1/2) and 1.43 eV for S on P (+). Interstitial Sb (3+) has 5 S at 2.51 to 2.99 Å.", "n-type limit: 0.58 eV, counted from the conduction-band bottom into the gap. With the Fermi level there, the Sb vacancy (3−) costs nothing. This is in the growth that favours n-type doping most, with chemical potentials, counted from the elements at 0 K, of −0.13 eV for Sb, 0.00 eV for P and −0.44 eV for S, in equilibrium with elemental P and solid Sb₂S₃ from the Materials Project.", "In that growth, with the Fermi level at the conduction-band bottom, the formation energies, in the order in which the acceptors would pin it, are −1.73 eV for the Sb vacancy (3−), −0.57 eV for P on S (−), −1.51 eV for the P vacancy (3−), −2.20 eV for the P vacancy (5−), −0.87 eV for Sb on P (2−), −0.46 eV for interstitial S (2−), −0.14 eV for Sb on S (−), −0.26 eV for the Sb vacancy (2−, spin 1/2), 0.09 eV for the P vacancy (2−, spin 1/2), 0.14 eV for the S vacancy (2−), 0.33 eV for the S vacancy (−, spin 1/2), 0.42 eV for Sb on P (−, spin 1/2) and 0.87 eV for interstitial S (−, spin 1/2). Around the Sb vacancy (3−), its 5 nearest S (at first 2.52 to 2.97 Å away) move by up to 0.4 Å outwards and 0.2 Å inwards.", "HSE06 often falls short in a gap this wide. DD-RSH-CAM, a hybrid whose exact exchange follows the crystal's screening in r²SCAN, puts the band edges 3.2 eV apart, by our DFT code and without spin–orbit coupling. With its edges in place of HSE06's, the same defects would give a p-type limit of 0.66 eV. In our tests on four oxides and nitrides, published n-type limits lay within about 0.2 eV of DD-RSH-CAM's, and three p-type ones between the two hybrids'.", "Interstitial Sb (5+), interstitial Sb (4+), interstitial P (5+), interstitial P (4+), P on Sb (2+) and P on Sb (+) are left out, since each doesn't hold that charge here, and takes electrons from the valence band or from distant atoms. The P vacancy (4−) is left out, since it doesn't hold that charge here, and gives electrons to the conduction band or to distant atoms. Whether a defect holds a charge was tested only in PBEsol or r²SCAN, so a state that is left out might be held with the Fermi level between r²SCAN's band edge and HSE06's. A hole or an electron in a wide orbital that is made of a band's own states is taken to move with that band's edge from r²SCAN to HSE06. The formation energies above include that change, which is 0.50 eV for the P vacancy (5−)."]}, "run_times": {"this_property": ["Our DFT code, r²SCAN single point, 2 runs (72 atoms): 3 s (6 k-points) and 3 s (24 k-points) on one H100 GPU.", "Our DFT code, r²SCAN single point with band energies, 3 runs (72 atoms, 6 k-points): from 24 s (bands at 14 k-points) to 55 s (bands at 32 k-points) on 16 vCPUs (AMD EPYC), summing to 2.2 min.", "Our DFT code, r²SCAN single point with band energies (72 atoms, 12 k-points, bands at 4 k-points): 4 s on one H100 GPU.", "Our DFT code, HSE06 single point (72 atoms, 4 k-points): 5.5 min on 32 vCPUs (AMD EPYC).", "Our DFT code, r²SCAN DFPT Γ-point phonons, permittivity and Born charges with their ground state (72 atoms, 8 k-points, further k-points of its own for the field's response): 53 min on 16 vCPUs (Intel Xeon).", "pydefect, finite-size charge corrections, 86 runs: 2 to 5 s each on 4 vCPUs, summing to 4.5 min.", "Our DFT code, r²SCAN DFPT permittivity and Born charges with their ground state (72 atoms, 8 k-points, further k-points of its own for the field's response): 4.4 min on 16 vCPUs (AMD EPYC).", "Our DFT code, RPA@r²SCAN dielectric matrix at one q-point with its ground state (72 atoms, 2 k-points, 7,702 empty bands, 100 eV screening cutoff): 83 min on 32 vCPUs (Intel Xeon).", "Our DFT code, DD-RSH-CAM single point (72 atoms, 4 k-points): 11 min on 32 vCPUs (AMD EPYC).", "Its runs, timed or not, include those on the perfect crystal, and any on an element, but not those behind its hull of competing phases."]}}